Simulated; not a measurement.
{"formula": "Ba2PdIrO6", "space_group": "C2/m", "property": "band gap", "method": {"name": "HSE06, without phonons or spin–orbit coupling", "program": "The DFT code (and the DFT code for the ground state's spin–orbit coupling)", "known_error": "In our one test on a magnet of a 4d or 5d metal HSE06's gap was about 2 eV wider than the measured one, and in 44 magnetic insulators of 3d metals it missed by 0.7 eV on average."}, "notes": ["Whether the gap is direct is judged in the zone of the magnetic cell, which is twice as large as the crystal's primitive cell and folds its bands.", "Spin–orbit coupling, which is left out, may change this gap.", "An atomic sphere holds only a third to three quarters of a 4d or 5d ion's spin.", "The remaining notes are on the crystal's structure and ground state.", "The magnetic orders were compared without spin–orbit coupling, which is strong on Ir, and can change which is lowest.", "r²SCAN can choose the wrong magnetic order, or give one to a crystal that really has none."], "caution": "Some of these results are doubtful; see the notes after them.", "values": {"band_gap_eV": 1.67, "gap_type": "indirect", "least_direct_gap_eV": 1.78, "band_gap_with_spin_orbit_eV": null, "sizes_of_the_largest_moments_within_atomic_spheres_μB": {"Ir": 0.54}}, "structure": {"cell": {"a": 9.988, "b": 5.729, "c": 5.319, "beta": 99.67}, "sites": [["Ba", "4i", 0.333, 0, 0.2556], ["Pd", "2a", 0, 0, 0], ["Ir", "2c", 0, 0, 0.5], ["O", "4i", 0.1547, 0, 0.7958], ["O", "8j", 0.079, 0.2303, 0.281]], "relaxed_in": "r²SCAN", "starting_structure": "a calculated one from the Alexandria database"}, "ground_state": {"method": "r²SCAN", "program": "The DFT code, and the DFT code for spin–orbit coupling, in r²SCAN's locally collinear form", "energy_above_hull_meV_per_atom": 72, "band_gap_eV": 0.3, "band_gap_with_spin_orbit_eV": 0.35, "magnetic_order": "antiferromagnetic", "kind_of_order_is_decided_in_this_method": false}, "notes_on_the_results": {"notes": ["HSE06 can hold up moments and open a false gap in a compound of a 4d or 5d metal that is really a metal, as many ruthenates and molybdates are.", "HSE06 with spin–orbit coupling isn't set up here for magnets. The change that the coupling makes in r²SCAN would leave a gap of 1.69 eV, but what it does to this partly filled shell there needn't hold in HSE06.", "The remaining notes are on the crystal's structure and ground state.", "The crystal's relaxation began in space group P-3m1 with 10 atoms in the primitive cell, and didn't keep that symmetry.", "The magnetic order is undecided, since the lowest states are too close to rank with confidence.", "Spin–orbit coupling takes the ground state's largest spin moment from 0.52 to 0.14 μB.", "The two runs' gaps are 0.35 eV with the coupling and 0.32 eV without it. The gap with the coupling is given as it stands, so its difference from the ground state's own gap includes the change of PAW data.", "With spin–orbit coupling, Ir's spin density can point many ways within each atom, and r²SCAN has no unique form for that. The run with it takes the locally collinear form, which follows the spin's direction at each point. The gap and Ir's spin can depend strongly on that choice, and on the code. The projected form, which is the DFT code's default and takes only the spin along one axis, tends to give narrower gaps, and the multicollinear form wider ones. None is known to be the most accurate."]}, "run_times": {"this_property": ["HSE06 single point with band energies, 3 runs (20 atoms, 30 k-points, spin-polarised): from 56 s (bands at 6 k-points) to 78 s (bands at 15 k-points) on 16 vCPUs (AMD EPYC), summing to 3.4 min."]}}